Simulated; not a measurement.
{"formula": "BNH3F3", "space_group": "Pbca", "property": "Bader charges", "method": {"name": "r²SCAN+rVV10, with Bader's analysis of the density", "program": "our DFT code", "known_error": "In our tests on over 100 crystals, our DFT code's and VASP's mean charges of an element differed by 0.01 e in the median, and by about 0.3 e at most, in perchlorates, where our DFT code's match a calculation with all the electrons."}, "notes": ["A Bader charge is not an oxidation state: in a salt it's usually smaller, and in an alloy it also counts how the atoms share the space.", "Our own script averages the atoms' charges, and gives any maximum of the density on a bond between two like atoms of a non-metal or metalloid to those atoms.", "The remaining notes are on the crystal's structure and ground state.", "In a crystal of molecules, the gap in r²SCAN+rVV10 was typically 35 to 45% narrower than by G₀W₀ in our tests."], "structure": {"cell": {"a": 7.814, "b": 9.075, "c": 7.811}, "sites": [["B", "8c", 0.1019, 0.1723, 0.1636], ["N", "8c", 0.2349, 0.0913, 0.0462], ["H", "8c", 0.1443, 0.5912, 0.0966], ["H", "8c", 0.202, -0.0161, 0.0256], ["H", "8c", 0.2423, 0.1404, 0.9287], ["F", "8c", 0.0552, 0.6746, 0.4215], ["F", "8c", 0.086, 0.0945, 0.317], ["F", "8c", 0.1596, 0.185, 0.6951]], "relaxed_in": "r²SCAN+rVV10", "starting_structure": "a measured one from the Crystallography Open Database"}, "values": {"mean_charges_e": {"B": 2.47, "N": -1.36, "H": 0.49, "F": -0.86}, "mean_basin_volumes_Å3": {"B": 1.1, "N": 13.3, "H": 2.7, "F": 15.5}}, "ground_state": {"method": "r²SCAN+rVV10", "program": "our DFT code", "energy_above_hull_meV_per_atom": 0, "magnetic_order": "none"}, "notes_on_the_results": {"notes": ["The remaining notes are on the crystal's structure and ground state.", "Its volume ends 7% smaller than in the measured structure from which it began. The calculation leaves out thermal and zero-point expansion."]}, "run_times": {"this_property": ["Our DFT code, r²SCAN+rVV10 single point with Bader charges (64 atoms, 64 k-points): 20 s on 16 vCPUs (AMD EPYC)."]}}